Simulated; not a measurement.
{"formula": "ZnP2", "space_group": "Pna2_1", "property": "spontaneous polarisation and its reversal", "method": {"name": "r²SCAN, by the Berry phase along a path from a relaxed non-polar structure, at 0 K", "program": "The DFT code, with our own scripts for that structure, the path, the branch and the barrier", "known_error": "In our tests on 22 ferroelectric phases, the polarisation at 0 K was typically 28% from the one measured at finite temperature and usually too high, by half or more in all five with barriers under 5 meV per atom. At worst it was 6.6 times the measured one in SrBi₂Ta₂O₉ and 3.5 times in Sn₂P₂S₆, or 1.9 and 2.3 times other published values, which we took up only after seeing those misses. No measurement tests the barrier or the field."}, "notes": ["The polarisation by this route is the change from the reference, a non-polar structure halfway to the reversed crystal, on the one branch that the Berry phase follows over 7 points of a path from there to the crystal, which are interpolated and not relaxed. It is the charge that this route carries, and one that moves other atoms, or turns whole molecules, can give another size or the opposite sign.", "The reference was relaxed with its symmetry held, and is given with its own axes, origin and order of sites.", "The reference is the top of the path. Another route could be easier.", "The ideal field comes from the path's steepest slope of the energy against the polarisation, with the whole crystal turning over at once. Real crystals switch at far lower fields, by moving the walls between domains, if they don't break down first.", "The remaining notes are on the crystal's structure and ground state.", "The gap in r²SCAN is typically 20 to 30% too narrow, by our tests."], "caution": "Some of these results are doubtful; see the notes after them.", "values": {"spontaneous_polarisation_μC_per_cm2": null, "switching_barrier_upper_bound_meV_per_atom": 227, "polar_well_depth_upper_bound_meV_per_atom": 227, "ideal_switching_field_upper_bound_MV_per_cm": 88.6, "polarisation_by_this_route_μC_per_cm2": 32.7, "its_components_along_the_axes_μC_per_cm2": {"c": 32.7}, "quanta_between_branches_μC_per_cm2": {"c": 34.0}, "shifts_along_the_polarisation_Å": {"Zn": 0.65, "P1": 0.18, "P2": -0.18}, "reference_band_gap_eV": 0.79, "reference_energy_above_the_crystal_meV_per_atom": 227, "reference_structure": {"space_group": "Pnna", "cell": {"a": 9.854, "b": 5.136, "c": 5.021}, "sites": [["Zn", "4d", 0.1062, 0.25, 0.25], ["P", "4c", 0.25, 0, 0.5114], ["P", "4d", 0.8756, 0.25, 0.25]]}}, "structure": {"cell": {"a": 9.228, "b": 5.107, "c": 5.005}, "sites": [["Zn", "4a", 0.1482, 0.0968, 0], ["P", "4a", 0.0035, 0.7416, 0.156], ["P", "4a", 0.1319, 0.4305, 0.3354]], "relaxed_in": "r²SCAN", "starting_structure": "a calculated one from the Alexandria database"}, "ground_state": {"method": "r²SCAN", "program": "dft", "energy_above_hull_meV_per_atom": 0, "magnetic_order": "none"}, "notes_on_the_results": {"notes": ["The polarisation is given as this route's and not as the crystal's, since the route carries so little charge for its barrier that a field is unlikely to drive it.", "The shifts of the crystal's sites run from the reference to the crystal, and are measured from the mean of the P atoms. The largest shift in any direction is 0.82 Å, of Zn.", "The path has a gap at every point that was calculated."]}, "run_times": {"this_property": ["r²SCAN relaxation, 2 runs (12 atoms): 31 s (48 k-points, 9 steps) and 44 s (64 k-points, 2 steps) on 4 vCPUs.", "r²SCAN single point (12 atoms, 144 k-points): 10 s on 4 vCPUs (AMD EPYC).", "r²SCAN single point with band energies (12 atoms, 100 k-points, bands at 110 k-points): 5 s on 16 vCPUs (AMD EPYC).", "r²SCAN single point with band energies (12 atoms, 100 k-points, bands at 4 k-points): 12 s on 4 vCPUs (Intel Xeon).", "r²SCAN single point with Berry-phase polarisation, 7 runs (12 atoms, 320 k-points): 45 s to 2.2 min each on 4 vCPUs, summing to 8.6 min.", "Together these used 42 vCPU-minutes."]}}